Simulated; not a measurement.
{"series": "cyclo[C(CH3)(SiH2)CHCHCHCH]*, on the clean faces of conductors", "what_changes": "the face", "about": "These values are gathered from the members' own records, and the series may have further members that aren't given here. A pair of members is compared in the methods that have both. The methods disagree on it if two put it in opposite orders, each by more than any stated margin, and it's otherwise too close to tell if one is within that margin. Signs are counted likewise. A percentage is null where the mean size is within the margin. Agreement between methods doesn't show that they're right.", "quantities": [{"quantity": "the energy of 6 CH4(g) + SiH4(g) → cyclo[C(CH3)(SiH2)CHCHCHCH]* + 9.5 H2(g), in eV", "methods_and_checks": ["Plane-wave PAW DFT. rev-vdW-DF2 made the structures and vibrations, from starts that learned potentials proposed, and r²SCAN+rVV10, optB88-vdW and RPBE are single points on those structures. optB88-vdW is close kin to rev-vdW-DF2, so their agreement shows little, and RPBE has no dispersion, so it binds large fragments too weakly. A star marks what is adsorbed. Each fragment is alone in its cell on a clean face, where a film that grows is crowded and rough. Energies are electronic, with no zero-point energy unless they say so. Against 9 binding energies of H, O and small molecules on Ru, Rh and Ir, derived from measurements, the mean absolute error was 0.33 eV (29% of the mean size) in rev-vdW-DF2, 0.49 (43%) in r²SCAN+rVV10, 0.33 (29%) in optB88-vdW and 0.29 (25%) in RPBE. In rev-vdW-DF2, all of them were too strong. RPBE's error is mostly that of NH₃ and two alkanes, which it binds too weakly or not at all. In rev-vdW-DF2, 7 differences between them of over 0.2 eV (0.61 on average) were 25% off, and 100% had the right sign. So rev-vdW-DF2 missed our pass mark (0.2 eV and 25%, with differences under 50% off and 85% right in sign). Trends between faces are barely tested. No measured case had a halogen, a precursor or a large ligand, or was on Mo or a compound."], "members": [{"member": "HfSi(210)", "rev-vdW-DF2": 4.93, "r²SCAN+rVV10": 5.76, "optB88-vdW": 5.04, "RPBE": 7.43}, {"member": "PtSi(011)", "rev-vdW-DF2": 4.23, "r²SCAN+rVV10": 4.75, "optB88-vdW": 4.25, "RPBE": 6.52}, {"member": "ScSi(010)", "rev-vdW-DF2": 4.76, "r²SCAN+rVV10": 5.57, "optB88-vdW": 4.64, "RPBE": 6.86}, {"member": "ZrSi₂(021)", "rev-vdW-DF2": 4.95, "r²SCAN+rVV10": 5.64, "optB88-vdW": 5.03, "RPBE": 7.3}], "agreement": {"margin": 0.05, "all methods but RPBE": {"on_each_member's_sign": {"agree": 4, "disagree": 0}, "on_each_pair's_order": {"agree": 5, "disagree": 0, "too_close_to_tell": 1}}, "all methods": {"on_each_member's_sign": {"agree": 4, "disagree": 0}, "on_each_pair's_order": {"agree": 5, "disagree": 0, "too_close_to_tell": 1}}, "r²SCAN+rVV10 against rev-vdW-DF2": {"on_each_member's_sign": {"agree": 4, "disagree": 0}, "on_each_pair's_order": {"agree": 5, "disagree": 0, "too_close_to_tell": 1}, "mean_difference": 0.712, "mean_absolute_difference_as_percent_of_the_mean_size": 15.1, "mean_absolute_difference_in_changes_between_members_as_percent_of_their_mean_size": 45.1}, "optB88-vdW against rev-vdW-DF2": {"on_each_member's_sign": {"agree": 4, "disagree": 0}, "on_each_pair's_order": {"agree": 5, "disagree": 0, "too_close_to_tell": 1}, "mean_difference": 0.0225, "mean_absolute_difference_as_percent_of_the_mean_size": 1.7, "mean_absolute_difference_in_changes_between_members_as_percent_of_their_mean_size": 32.2}, "RPBE against rev-vdW-DF2": {"on_each_member's_sign": {"agree": 4, "disagree": 0}, "on_each_pair's_order": {"agree": 5, "disagree": 0, "too_close_to_tell": 1}, "mean_difference": 2.31, "mean_absolute_difference_as_percent_of_the_mean_size": 49.0, "mean_absolute_difference_in_changes_between_members_as_percent_of_their_mean_size": 54.1}}}]}